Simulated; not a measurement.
{"formula": "Nb2Mn21B6", "space_group": "Fm-3m", "property": "Bader charges", "method": {"name": "r²SCAN, with Bader's analysis of the density", "program": "our DFT code", "known_error": "In our tests on over 100 crystals, our DFT code's and VASP's mean charges of an element differed by 0.01 e in the median, and by about 0.3 e at most, in perchlorates, where our DFT code's match a calculation with all the electrons."}, "notes": ["Sites are numbered by element in the order of the structure's list, and are given only where an element's atoms differ by 0.05 e or more.", "A range is over the atoms of one site, which the magnetic order or its distortion makes unlike.", "A Bader charge is not an oxidation state: in a salt it's usually smaller, and in an alloy it also counts how the atoms share the space.", "Our own script averages the atoms' charges, and gives any maximum of the density on a bond between two like atoms of a non-metal or metalloid to those atoms.", "Electrons between the atoms, as in an electride, count as an atom's unless the density has a maximum there.", "The remaining notes are on the crystal's structure and ground state.", "r²SCAN can give a metal moments that are too large, or that the real one lacks, and can choose the wrong order.", "r²SCAN's large moments on Mn made several metals' volumes over 5% too large in our tests."], "caution": "The crystal's structure or ground state is in some doubt; see the notes after the results.", "structure": {"cell": {"a": 10.949}, "sites": [["Nb", "8c", 0.25, 0.25, 0.25], ["Mn", "4a", 0, 0, 0], ["Mn", "32f", 0.3842, 0.3842, 0.3842], ["Mn", "48h", 0, 0.1718, 0.1718], ["B", "24e", 0.2799, 0, 0]], "relaxed_in": "r²SCAN", "starting_structure": "a calculated one from the Alexandria database"}, "values": {"mean_charges_e": {"Nb": 0.81, "Mn": 0.25, "B": -1.14}, "charges_of_unlike_sites_e": {"Mn1": 0.3, "Mn2": {"from": 0.14, "to": 0.28}, "Mn3": {"from": 0.23, "to": 0.31}}, "mean_basin_volumes_Å3": {"Nb": 14.7, "Mn": 11.4, "B": 9.8}}, "ground_state": {"method": "r²SCAN", "program": "our DFT code", "energy_above_hull_meV_per_atom": 91, "magnetic_order": "ferrimagnetic", "kind_of_order_is_decided_in_this_method": false}, "notes_on_the_results": {"notes": ["The remaining notes are on the crystal's structure and ground state.", "The magnetic order is undecided, since the lowest states are too close to rank with confidence.", "A non-collinear magnetic order, of which none was calculated, is likely to be lower.", "In its magnetic order, a distortion strains the crystal by up to 0.7% and shifts atoms by up to 0.08 Å, which is averaged out in the structure that is given."]}, "run_times": {"this_property": ["Our DFT code, r²SCAN single point with Bader charges (29 atoms, 300 k-points, spin-polarised): 21 min on 16 vCPUs (Intel Xeon)."]}}